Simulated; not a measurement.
{"formula": "Y5Ta2O12", "space_group": "C2/m", "property": "relaxed structure and formation energy", "method": {"name": "r²SCAN", "program": "dft", "known_error": "On oxides and halides in our tests, it missed measured formation enthalpies by 0.07 eV per atom and volumes by 1% on average. Its competing phases and elements may have used any of our builds. Put on one zero, their energies agreed within 0.13 meV per atom in nine of ten, but about one magnetic run in fifty ended in another state."}, "notes": ["A learned potential took the relaxation's first steps, and DFT finished it. No distortion of lower symmetry was looked for, except any that an order of spins or orbitals brings, so the crystal may be unstable against one.", "The values with spin–orbit coupling rest on a further run, with no atom moved. All the others leave it out.", "The hull is built from a list of measured and predicted phases of these elements, in the same method. Most of those were relaxed by a learned potential and then loosely by DFT, which in a few left the potential's cell as it was.", "In our tests the cohesive energies of 22 transition metals missed by 0.4 eV per atom on average, and a compound carries its elements' errors in proportion.", "The states at the Fermi level are averaged over about 0.1 eV.", "A label such as Y1 counts that element's sites, in the structure's order.", "The formation energy is relative to hcp Y (ferromagnetic in r²SCAN, unlike the real metal; the moments lower that metal by about 40 meV per Y atom), bcc Ta and O₂ molecules.", "Our list of phases has no other structure of this formula, so none was compared."], "structure": {"cell": {"a": 12.371, "b": 5.854, "c": 7.373, "beta": 107.43}, "sites": [["Y", "2a", 0, 0, 0], ["Y", "4i", 0.3014, 0, 0.1366], ["Y", "4i", 0.3082, 0, 0.6746], ["Ta", "4h", 0, 0.2424, 0.5], ["O", "4i", 0.0008, 0, 0.3068], ["O", "4i", 0.499, 0, 0.6946], ["O", "8j", 0.1542, 0.2504, 0.0741], ["O", "8j", 0.1649, 0.2656, 0.5845]], "relaxed_in": "r²SCAN", "before_relaxation": {"source": "a calculated one from the Alexandria database", "space_group": "C2/m", "cell": {"a": 12.47, "b": 5.907, "c": 7.447, "beta": 107.46}, "sites": [["Y", "2a", 0, 0, 0], ["Y", "4i", 0.3013, 0, 0.1368], ["Y", "4i", 0.3085, 0, 0.6751], ["Ta", "4h", 0, 0.2415, 0.5], ["O", "4i", 0.0009, 0, 0.3065], ["O", "4i", 0.4989, 0, 0.6936], ["O", "8j", 0.1542, 0.2505, 0.074], ["O", "8j", 0.1651, 0.265, 0.585]]}}, "values": {"formation_energy_eV_per_atom": -3.63, "energy_above_hull_meV_per_atom": 37, "cohesive_energy_eV_per_atom": 7.35, "band_gap_eV": 0.0, "states_at_fermi_level_per_eV_per_atom": 0.06, "unenhanced_sommerfeld_coefficient_mJ_per_K2_per_mol_of_atoms": 0.15, "density_g_per_cm3": 6.51, "volume_Å3_per_atom": 13.41, "magnetic_order": "none", "formation_energy_with_spin_orbit_eV_per_atom": -3.628, "band_gap_with_spin_orbit_eV": 0.0, "states_at_fermi_level_with_spin_orbit_per_eV_per_atom": 0.06, "dimensions_of_bonding": 3, "is_polar": false, "nearest_neighbours_Å": {"Ta–O": 1.95, "Y–O": 2.26}, "neighbours": {"Y1": "6 O (2 at 2.26 and 4 at 2.34 Å) [YO₆ octahedron, angles 78 to 102°]", "Y2 and Y3": "7 O at 2.27 to 2.45 Å", "Ta": "6 O (2 at 1.95, 2 at 2.01 and 2 at 2.08 Å) [TaO₆ octahedron]", "O1": "2 Ta at 2.01 Å (90° apart) and 1 Y at 2.26 Å", "O2": "2 Ta at 2.08 Å (93° apart) and 2 Y at 2.32 and 2.41 Å", "O3": "4 Y at 2.27 to 2.34 Å", "O4": "1 Ta at 1.95 Å and 3 Y (1 at 2.30, 1 at 2.40 and 1 at 2.45 Å)"}, "shortest_distances_of_other_pairs_Å": {"Ta–Ta": 2.84, "Y–Ta": 3.37, "Y–Y": 3.43}, "lowest_mixture_of_other_formulas": [{"formula": "Y3TaO7", "space_group": "C222_1", "share_of_atoms": 0.926, "formation_energy_eV_per_atom": -3.715, "structure_is_from": "the Materials Project"}, {"formula": "YTaO4", "space_group": "P2/c", "share_of_atoms": 0.063, "formation_energy_eV_per_atom": -3.563, "structure_is_from": "the Materials Project"}, {"formula": "Ta", "space_group": "P-42_1m", "share_of_atoms": 0.011, "formation_energy_eV_per_atom": -0.01, "lies_below_the_elements_reference": true, "structure_is_from": "the Materials Project"}], "energy_above_that_mixture_meV_per_atom": 37}, "notes_on_the_results": {"notes": ["Through its 6 O, Y1 shares edges with 2 Y, and corners with 8 Y (Y–O–Y 123 to 125°) and 4 Ta. Through its 7 O, Y2 shares edges with 7 Y and 2 Ta, and corners with 3 Y. Through its 7 O, Y3 shares edges with 6 Y and 2 Ta, and corners with 3 Y and 2 Ta. Through its 6 O, Ta shares edges with 4 Y and 2 Ta, and corners with 4 Y.", "The relaxed crystal is itself among the listed phases, one from Alexandria.", "No lower state came from starting with parallel or opposed spins. The first, coarse run had moments, which died in the relaxation."]}, "run_times": {"relaxation_and_ground_state": ["The learned potential PET-MAD, first guess at the structure, which DFT may not use (19 atoms): 10 s on 4 vCPUs (Intel Xeon).", "r²SCAN single point, 10 runs: from 6 s (19 atoms, 72 k-points, light settings) to 1.7 min (38 atoms, 36 k-points, spin-polarised, light settings) on 4 vCPUs, summing to 5.9 min.", "r²SCAN single point, 2 runs: 10 s (19 atoms, 405 k-points) and 14 s (38 atoms, 36 k-points, spin-polarised, light settings) on 16 vCPUs.", "r²SCAN relaxation, 2 runs (19 atoms, 180 k-points, spin-polarised, 6 steps): 23 to 29 s each on 16 vCPUs.", "r²SCAN single point with band energies (19 atoms, 200 k-points, bands at 283 k-points): 18 s on 16 vCPUs (AMD EPYC).", "r²SCAN single point with density of states (19 atoms, 75 k-points, 600-point k-mesh for the density of states): 33 s on 4 vCPUs (Intel Xeon 6975P-C).", "r²SCAN+SOC single point with density of states (19 atoms, 75 k-points, 600-point k-mesh for the density of states): 4 s on one H100 GPU.", "Together these used 52 vCPU-minutes and 4 s of an H100."]}}